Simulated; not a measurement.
{"formula": "Tl2CdSnSe4", "space_group": "I-42m", "property": "Mössbauer parameters", "of": {"nucleus": "119Sn"}, "method": {"name": "r²SCAN+rVV10", "program": "dft", "known_error": "In our tests its isomer shifts missed 27 measured ones by 0.12 mm/s on average, and its splittings were typically a quarter off, and too large for tin(II)."}, "notes": ["The parameters are for atoms at rest. Velocities are for the γ ray of 23.87 keV. The splitting has the sign of eQVzz, for the excited level's tabulated quadrupole moment Q of −132 mb (Stone, IAEA, INDC(NDS)-0833, 2021).", "The isomer shift is against CaSnO₃ or SnO₂, from the density at the nucleus by a straight line that is fitted to the measured shifts of 27 sites. How well it ranks similar crystals hasn't been tested.", "Spin–orbit coupling is left out, which can move the gradients at and beside Tl and Sn. In our tests it moved some heavy elements' by next to nothing, and Bi's in Bi₂Se₃ by over half.", "The remaining notes are on the crystal's structure and ground state.", "Without spin–orbit coupling, a narrow gap in r²SCAN+rVV10 of a compound of Sb, Te, Hg or Tl can be too wide as well as too narrow.", "With spin–orbit coupling a gap in r²SCAN+rVV10 is usually too narrow, so it needn't be nearer the real one than the gap without."], "structure": {"cell": {"a": 8.045, "c": 6.885}, "sites": [["Tl", "4c", 0, 0.5, 0], ["Cd", "2a", 0, 0, 0], ["Sn", "2b", 0, 0, 0.5], ["Se", "8i", 0.1739, 0.1739, 0.2655]], "relaxed_in": "r²SCAN+rVV10", "starting_structure": "a calculated one, made by putting other elements into a structure from the Materials Project or the Crystallography Open Database and relaxing it with the learned potential PET-OMat"}, "values": {"sites": {"Sn": {"isomer_shift_mm_per_s": 1.59, "quadrupole_splitting_mm_per_s": 0.15, "Vzz_1e21_V_per_m2": -1.83, "asymmetry": 0, "Vzz_axis": "along c"}}}, "ground_state": {"method": "r²SCAN+rVV10", "program": "dft", "energy_above_hull_meV_per_atom": 0, "magnetic_order": "none"}, "notes_on_the_results": {"notes": ["By Löwdin's projections, Sn's valence shell holds 1.26 s and 2.08 p electrons, of which the p orbital along the axis of Vzz holds 0.71 electrons, and the two across it 0.68 each on average. These counts move charge from anions to cations, so they compare only between sites with like neighbours, and to about 0.03 electron. In our tests an imbalance of under 0.2 electron followed the gradient poorly. In a few test crystals an s electron was worth about +3.6 mm/s of shift, and a p electron −0.4."]}, "run_times": {"this_property": ["r²SCAN+rVV10 single point with electric field gradients (8 atoms, 192 k-points): 33 s on 4 vCPUs (Intel Xeon).", "r²SCAN+rVV10 single point (8 atoms, 192 k-points): 42 s on 4 vCPUs (Intel Xeon).", "Together these used 5.0 vCPU-minutes."]}}